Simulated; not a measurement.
{"formula": "BaTcO4Cl", "space_group": "C2/m", "property": "spin–orbit splittings at the band edges", "method": {"name": "r²SCAN with spin–orbit coupling", "program": "dft", "known_error": "In our tests on 11 semiconductors with no atom heavier than tellurium, r²SCAN's split-off energies were typically 5% under the measured ones (in Carrier and Wei, arXiv:cond-mat/0403409), while its gaps are usually too narrow, and its spin splittings have had only one test against measurement (Sakano et al., arXiv:1205.3005)."}, "notes": ["The bands, and so the gap, were made self-consistent with spin–orbit coupling, with no atom moved.", "The crystal has an inversion, which with time reversal keeps every level twofold, so no band's spins are split.", "Coordinates of k are in the reciprocal axes of the conventional cell.", "The remaining notes are on the crystal's structure and ground state.", "The gap in r²SCAN is typically 20 to 30% too narrow, by our tests."], "structure": {"cell": {"a": 10.938, "b": 8.189, "c": 7.482, "beta": 103.16}, "sites": [["Ba", "4i", 0.2121, 0, 0.1394], ["Tc", "4i", 0.3674, 0, 0.7471], ["O", "4i", 0.2971, 0, 0.5193], ["O", "4i", 0.4738, 0, 0.2286], ["O", "8j", 0.1746, 0.3312, 0.1434], ["Cl", "4i", 0.0386, 0, 0.7645]], "relaxed_in": "r²SCAN", "starting_structure": "a calculated one from the Alexandria database"}, "values": {"r²SCAN_gap_without_the_coupling_eV": 2.08, "r²SCAN_gap_with_the_coupling_eV": 2.08, "valence_top_at": "zone-boundary point k = (1, 0, 0)", "conduction_bottom_at": "zone-boundary point k = (0, 0, 0.5)", "valence_spin_splitting_meV": 0, "valence_spin_splitting_coefficient_α_eV_Å": 0, "conduction_spin_splitting_meV": 0, "conduction_spin_splitting_coefficient_α_eV_Å": 0}, "ground_state": {"method": "r²SCAN", "program": "dft", "energy_above_hull_meV_per_atom": 47, "magnetic_order": "none"}, "notes_on_the_results": {"notes": ["Without the coupling, neither edge is a threefold level that lies clear of the other bands, so no split-off energy is given."]}, "run_times": {"this_property": ["r²SCAN+SOC single point with band energies (14 atoms, 30 k-points, with a search for the band edges over many further k-points): 23 s on 16 vCPUs (Intel Xeon)."]}}